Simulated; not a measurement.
{"formula": "Cs2YbP2O7", "space_group": "Cm", "property": "relaxed structure and formation energy", "method": {"name": "r²SCAN", "program": "dft", "known_error": "On oxides and halides in our tests, it missed measured formation enthalpies by 0.07 eV per atom and volumes by 1% on average. Its competing phases and elements may have used any of our builds. Put on one zero, their energies agreed within 0.13 meV per atom in nine of ten, but about one magnetic run in fifty ended in another state."}, "notes": ["The hull is built from a list of measured and predicted phases of these elements, in the same method. Most of those were relaxed by a learned potential and then loosely by DFT, which in a few left the potential's cell as it was.", "A label such as Cs1 counts that element's sites, in the structure's order.", "The formation energy is relative to bcc Cs, fcc Yb, black P (measured enthalpies usually start from red P or else from white P, which lies higher) and O₂ molecules.", "r²SCAN binds trivalent Yb too weakly, by about 0.6 eV for each Yb atom beyond its usual error, and divalent YbCl₂ by 0.4, in our tests against measurement.", "With spin–orbit coupling a gap in r²SCAN is usually too narrow, so it needn't be nearer the real one than the gap without."], "caution": "Some of these results are doubtful; see the notes after them.", "structure": {"cell": {"a": 10.35, "b": 5.976, "c": 7.416, "beta": 118.63}, "sites": [["Cs", "2a", 0, 0, 0], ["Cs", "2a", 0.4298, 0, 0.3237], ["Yb", "2a", 0.2114, 0, 0.6586], ["P", "2a", 0.6358, 0, 0.9126], ["P", "2a", 0.7861, 0, 0.3979], ["O", "2a", 0.4694, 0, 0.806], ["O", "2a", 0.6751, 0, 0.152], ["O", "2a", 0.944, 0, 0.4339], ["O", "4b", 0.2024, 0.2863, 0.8795], ["O", "4b", 0.2426, 0.2875, 0.4674]], "relaxed_in": "r²SCAN", "before_relaxation": {"source": "a guess, made by putting other elements into another crystal's structure, and relaxing or resizing it with learned potentials", "space_group": "Cm", "cell": {"a": 10.292, "b": 5.945, "c": 7.405, "beta": 117.73}, "sites": [["Cs", "2a", 0, 0, 0], ["Cs", "2a", 0.4411, 0, 0.3333], ["Yb", "2a", 0.2178, 0, 0.6622], ["P", "2a", 0.6381, 0, 0.9166], ["P", "2a", 0.7964, 0, 0.4051], ["O", "2a", 0.4733, 0, 0.836], ["O", "2a", 0.6994, 0, 0.1604], ["O", "2a", 0.9571, 0, 0.4531], ["O", "4b", 0.1963, 0.2863, 0.8676], ["O", "4b", 0.2492, 0.2867, 0.4704]]}}, "values": {"formation_energy_eV_per_atom": -2.664, "energy_above_hull_meV_per_atom": 28, "cohesive_energy_eV_per_atom": 5.17, "band_gap_eV": 0.19, "gap_is_direct": true, "least_direct_gap_eV": 0.19, "density_g_per_cm3": 5.06, "volume_Å3_per_atom": 16.77, "magnetic_order": "none", "formation_energy_with_spin_orbit_eV_per_atom": -2.655, "band_gap_with_spin_orbit_eV": 0.0, "states_at_fermi_level_with_spin_orbit_per_eV_per_atom": null, "dimensions_of_bonding": 3, "is_polar": true, "nearest_neighbours_Å": {"P–O": 1.51, "Yb–O": 2.35, "Cs–O": 3.05}, "neighbours": {"Cs1": "11 O at 3.05 to 3.60 Å [2 more O at 3.77 Å]", "Cs2": "10 O at 3.08 to 3.45 Å [2 more O at 3.78 Å]", "Yb": "6 O (3 at 2.35, 2 at 2.40 and 1 at 2.45 Å) [YbO₆ octahedron, angles 80 to 95°]", "P1 and P2": "4 O at 1.51 to 1.62 Å", "O1 and O4": "1 P at 1.51 to 1.53 Å, 1 Yb at 2.35 to 2.40 Å and 3 Cs at 3.05 to 3.45 Å", "O2": "2 P at 1.62 Å (154° apart) and 3 Cs (1 at 3.34 and 2 at 3.39 Å)", "O3 and O5": "1 P at 1.52 to 1.53 Å, 1 Yb at 2.35 to 2.45 Å and 3 Cs (2 at 3.08 to 3.15 and 1 at 3.53 to 3.60 Å)"}, "shortest_distances_of_other_pairs_Å": {"Cs–P": 3.46, "Cs–Cs": 3.91}, "lowest_mixture_of_other_formulas": [{"formula": "YbPO4", "space_group": "I4_1/amd", "share_of_atoms": 0.5, "formation_energy_eV_per_atom": -3.079, "structure_is_from": "the Materials Project"}, {"formula": "Cs4P2O7", "space_group": "P6_3/mmc", "share_of_atoms": 0.285, "formation_energy_eV_per_atom": -2.413, "structure_is_by_analogy": true}, {"formula": "Cs3PO4", "space_group": "Pnma", "share_of_atoms": 0.193, "formation_energy_eV_per_atom": -2.348, "structure_is_from": "the Materials Project"}, {"formula": "Cs3P7", "space_group": "P4_1", "share_of_atoms": 0.022, "formation_energy_eV_per_atom": -0.558, "structure_is_from": "the Materials Project"}], "energy_above_that_mixture_meV_per_atom": 28}, "notes_on_the_results": {"notes": ["DFT reaches this structure both by itself and after a learned potential has taken the relaxation's first steps. No distortion of lower symmetry was looked for, except any that an order of spins or orbitals brings, so the crystal may be unstable against one.", "The values with spin–orbit coupling rest on a further run, with no atom moved. All the others leave it out. The states vary steeply with energy near the Fermi level, so their average can be far from the density at that level itself.", "With a gap as narrow as this crystal's, r²SCAN can put the wrong valley lowest, as it does in Ge.", "Through its 6 O, Yb shares corners with 6 P. Through its 4 O, each P shares corners with 3 Yb and 1 P (P–O–P 154°). That count leaves out Cs.", "Another structure of this formula, one built by analogy with a form of Cs₂SrP₂O₇, in space group C2/c, lies 12 meV per atom below the crystal. That structure has a formation energy of −2.676 eV per atom and 16.4 Å³ per atom, and is listed with 24 atoms in its primitive cell. On its own mesh of k-points, that structure's gap is 0.3 eV in r²SCAN (a full calculation, which looks between those k-points, may find it up to 1 eV narrower, or closed).", "No moments survive from a start with parallel spins.", "The band gap is direct, at Γ. The valence bands are as high at the zone-boundary point k = (0.5, 0.5, −0.5), to within 0.01 eV. r²SCAN puts ytterbium's filled 4f states too high, so the real gap may be much wider than r²SCAN's. Here k is in the reciprocal axes of the conventional cell.", "With spin–orbit coupling it has no gap, as the valence and conduction bands touch."]}, "run_times": {"relaxation_and_ground_state": ["The learned potential PET-MAD, first guess at the structure, which DFT may not use (12 atoms): 14 s on 4 vCPUs (AMD EPYC).", "r²SCAN single point, 8 runs (12 atoms): from 13 s (60 k-points, light settings) to 46 s (240 k-points) on 4 vCPUs (Intel Xeon), summing to 4.0 min.", "r²SCAN relaxation (12 atoms, 100 k-points, 7 steps): 20 s on 16 vCPUs (Intel Xeon).", "r²SCAN relaxation (12 atoms, 48 k-points, 6 steps): 48 s on 4 vCPUs (Intel Xeon).", "r²SCAN single point with band energies (12 atoms, 120 k-points, bands at 194 k-points): 18 s on 16 vCPUs (Intel Xeon).", "r²SCAN single point with band energies (12 atoms, 120 k-points, bands at 28 k-points): 29 s on 4 vCPUs (Intel Xeon).", "r²SCAN+SOC single point with band energies (12 atoms, 60 k-points, bands at 12 k-points): 24 s on 16 vCPUs (Intel Xeon).", "r²SCAN+SOC single point with density of states (12 atoms, 100 k-points, 800-point k-mesh for the density of states): 4.8 min on 16 vCPUs (Intel Xeon).", "Together these used 1.9 vCPU-hours."]}}